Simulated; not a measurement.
{"formula": "Cs4Sb2Se5", "space_group": "Cm", "property": "electric field gradients and quadrupole couplings", "method": {"name": "r²SCAN+rVV10", "program": "dft", "known_error": "In our tests on 74 crystals, 83 quadrupole couplings of various elements lay typically 10% from the measured ones, and within 25% four times in five, though small ones can be far off."}, "notes": ["The gradients are for atoms at rest. Vzz is the tensor's principal value of largest size. A coupling is the size of eQVzz/h, for the isotope's tabulated quadrupole moment Q (Stone, IAEA, INDC(NDS)-0833, 2021). A site's number counts its element's sites in the structure's order.", "Spin–orbit coupling is left out, which can move the gradients at and beside Sb. In our tests it moved some heavy elements' by next to nothing, and Bi's in Bi₂Se₃ by over half.", "The remaining notes are on the crystal's structure and ground state.", "The gap in r²SCAN+rVV10 is typically 20 to 30% too narrow, by our tests."], "values": {"sites": {"Cs1": {"Vzz_1e21_V_per_m2": 10.8, "asymmetry": 0.37, "isotope": "133Cs", "quadrupole_coupling_size_MHz": 0.899, "highest_NQR_line_MHz": 0.19}, "Cs2": {"Vzz_1e21_V_per_m2": 3.74, "asymmetry": 0.07, "isotope": "133Cs", "quadrupole_coupling_size_MHz": 0.31, "highest_NQR_line_MHz": 0.066}, "Cs3": {"Vzz_1e21_V_per_m2": 8.07, "asymmetry": 0.57, "isotope": "133Cs", "quadrupole_coupling_size_MHz": 0.669, "highest_NQR_line_MHz": 0.138}, "Cs4": {"Vzz_1e21_V_per_m2": -1.21, "asymmetry": 0.42, "isotope": "133Cs", "quadrupole_coupling_size_MHz": 0.1, "highest_NQR_line_MHz": 0.021}, "Sb1": {"Vzz_1e21_V_per_m2": -26.7, "asymmetry": 0.47, "Vzz_axis": "at 56° to its shortest bond (to Se)", "isotope": "121Sb", "quadrupole_coupling_size_MHz": 350, "highest_NQR_line_MHz": 101}, "Sb2": {"Vzz_1e21_V_per_m2": -26.0, "asymmetry": 0.55, "Vzz_axis": "at 57° to its shortest bond (to Se)", "isotope": "121Sb", "quadrupole_coupling_size_MHz": 342, "highest_NQR_line_MHz": 97.4}, "Se1": {"Vzz_1e21_V_per_m2": -31.9, "asymmetry": 0.62}, "Se2": {"Vzz_1e21_V_per_m2": 35.9, "asymmetry": 0.14}, "Se3": {"Vzz_1e21_V_per_m2": 35.4, "asymmetry": 0.17}}}, "structure": {"cell": {"a": 11.521, "b": 8.414, "c": 9.991, "beta": 106.46}, "sites": [["Cs", "2a", 0, 0, 0], ["Cs", "2a", 0.1035, 0, 0.5798], ["Cs", "2a", 0.3427, 0, 0.3498], ["Cs", "2a", 0.6642, 0, 0.6306], ["Sb", "2a", 0.4352, 0, 0.8755], ["Sb", "2a", 0.7078, 0, 0.2566], ["Se", "2a", 0.6732, 0, 0.9854], ["Se", "4b", 0.0817, 0.2662, 0.2914], ["Se", "4b", 0.4112, 0.2261, 0.7023]], "relaxed_in": "r²SCAN+rVV10", "starting_structure": "a calculated one from the Alexandria database"}, "ground_state": {"method": "r²SCAN+rVV10", "program": "dft", "energy_above_hull_meV_per_atom": 31, "magnetic_order": "none"}, "notes_on_the_results": {"notes": ["By Löwdin's projections, Sb1's p orbital along the axis of Vzz holds 1.10 electrons, and the two across it 0.79 each on average; Sb2's p orbital along the axis of Vzz holds 1.11 electrons, and the two across it 0.80 each on average. These counts move charge from anions to cations, so they compare only between sites with like neighbours, and to about 0.03 electron. In our tests such counts followed large changes of a gradient, but not always those of about 10%."]}, "run_times": {"this_property": ["r²SCAN+rVV10 single point with electric field gradients (11 atoms, 96 k-points): 12 s on 16 vCPUs (AMD EPYC).", "r²SCAN+rVV10 single point (11 atoms, 96 k-points): 19 s on 16 vCPUs (Intel Xeon).", "Together these used 8.3 vCPU-minutes."]}}